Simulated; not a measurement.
{"step": "NbF5* → NbF4* + F*", "covered_by": "Cl*, 12 in the cell, or 7.8 a nm²", "face": "NbSi₂(10-12)", "about": "Part of a network of reactions for the thermal atomic layer deposition of NbSi2 on itself. The slab was cut from the crystal at rev-vdW-DF2's lattice (a = 4.810, c = 6.607 Å), and is 7.6 Å thick, with its lowest 52% of atoms held and Si outermost. In rev-vdW-DF2 it had the lowest surface energy, by only 1 to 3%, of 24 endings of 6 low-index faces that aren't polar, each in its smallest cell, at chemical potentials midway between those of the film's equilibria with its two neighbouring solids. In rev-vdW-DF2's tests of this slab with Cl, CO and an adatom, a finer k-mesh than the energies' moved an energy of adsorption by up to 0.006 eV (0.5%), a wider cell (where the site was the same) by 0.01 eV (1.0%), and more held layers by 0.03 eV (2.5%), where the percentages are of those energies' mean size.", "method": "Plane-wave PAW DFT in our DFT code. rev-vdW-DF2 made the structures and vibrations, from starts that learned potentials proposed, and r²SCAN+rVV10, optB88-vdW and RPBE are single points on those structures. optB88-vdW is close kin to rev-vdW-DF2, so their agreement shows little. RPBE has no dispersion, so it binds large fragments too weakly, to the slab and to each other. A star marks what is adsorbed. Energies are electronic, with no zero-point energy unless they say so. PET-MAD ran with D3 dispersion. The slab is Nb27Si60, with its lowest 45 atoms held, in a cell of 1.53 nm² by 27.5 Å, with a dipole correction. Its k-mesh is 2×2 shifted for structures and 3×3 shifted for energies, which are extrapolated from a Gaussian smearing of 0.2 eV. Each energy had a search for lower electronic states. rev-vdW-DF2's also tested for a magnet, and the other methods have spin only where it found one. In a bond or a structure the slab's atoms are marked (s) and the layer's (l), and z is from the slab's highest atom under the layer alone. Atoms count as bonded within 1.22 times the sum of their covalent radii plus 0.1 Å, and hollows of different stacking aren't told apart. Wavenumbers are with the slab held still, so by the reduced mass the stretch of a bond to one of its atoms is too low, by up to about half where that atom is much the lighter. The layer is held still too, so the stretch of a heavy atom's bond to one of its light atoms can be several times too low. The layer's copies are spectators, and whatever the equation names is added to them. Every structure has that same count, which stay whole on the slab but are arranged anew, and its energy is taken against the layer alone, as its own search arranged it, which needn't be the lowest way. What is added can squeeze the spectators into the rest of a small cell, which can cost more than on a wide face at this coverage. Only a metal atom that is added, bare or in a complex, may bond to spectators, and not if one of its ligands is their like. Any other bond to one counts as another species, and so as another step. Whether such a layer would form, or last at a process's temperature, isn't tested here. Each reactant and product is at its lowest found, in a cell of its own with the whole layer. But NbF5* was sought by landing the free molecule, so a lower form may lie behind a barrier. A path may pass through such a form, and the values still count from the given one.", "the_layer_alone_in_rev-vdW-DF2": {"copies_by_their_bonds": {"Cl to 1 Nb and 1 Si": 6, "Cl to 1 Si": 5, "Cl to 1 Nb": 1}, "it_rebuilds_the_face": "It moves atoms of the slab by up to about 1.1 Å."}, "search": "The learned potential PET-MAD began 18 scans and 40 guesses with the bonds half made, tried tops in 64 further arrangements of the spectators, and refined the lowest. DFT tried 2 of its lowest paths, and a lower one may exist. Moves between sites, of the spectators too, are taken to be faster than the step.", "known_errors": ["Against 15 barriers of small molecules on Ru, Rh, Ir and NiAl, derived from measurements (three are those of functionals that match molecular beams, one of them RPBE), the mean absolute error was 0.41 eV (46% of the mean size) in rev-vdW-DF2, 0.50 (55%) in r²SCAN+rVV10, 0.35 (39%) in optB88-vdW and 0.16 (18%) in RPBE. On average rev-vdW-DF2 put the 7 from the gas 0.56 eV (77%) too low, the 5 splittings on the surface 0.29 eV (31%) too low and the 3 recombinations 0.28 eV (22%) too high. In rev-vdW-DF2, 29 differences between them of over 0.2 eV (0.87 on average) were 58% off, and 86% had the right sign. So rev-vdW-DF2 missed our pass mark (0.2 eV and 25%, with differences under 50% off and 85% right in sign). RPBE met it. Trends between faces are barely tested. No measured case had a halogen, a precursor or a large ligand, or was on Mo or a silicide.", "In all 26 whole reactions that were checked against tabulated enthalpies (of metal halides, carbonyls and RuO₄), all four methods put the way from the gaseous precursor to the film too far uphill, by a mean 1.6 to 1.9 eV a molecule (47% to 57% of the mean size). Their spread doesn't show this error, and how it's shared among the steps is unknown.", "That check is of clean faces. Among spectators only two values were checked, water's binding among O on Ru and CO's barrier to burning among O on Rh (with 0.44 of a layer, against the measured 0.5), and the mean absolute error was 0.18 eV (20% of the mean size) in rev-vdW-DF2, 0.33 (37%) in r²SCAN+rVV10, 0.18 (21%) in optB88-vdW and 0.27 (30%) in RPBE. These are too few for a pass.", "A lower arrangement may exist. A fragment that is no step's reactant has seldom had such a start.", "Of 161 random states and tops on covered faces, a search twice as long from another seed found one lower by over 0.1 eV for 29 (18%), by 1.12 eV at most, and only a higher one for 25. It found one for 1 of the 2 that had none.", "In 14 random cases with no spin in the narrower cells, VASP's r²SCAN+rVV10 gave the saddles' heights over their two ends within 0.008 eV of this program's on average (1.0% of their mean size), and 0.04 eV at worst."], "outcome": "The top is a saddle that was converged on DFT's forces, with a negative curvature along its mode. DFT relaxations from its two sides gave the structures before and after it. Those could stop at 0.05 eV/Å, so either may be a shelf and no true minimum.", "top_above_the_reactants_eV": {"covered": {"rev-vdW-DF2": 0.48, "r²SCAN+rVV10": 0.27, "optB88-vdW": 0.57, "RPBE": 1.0, "range": "0.73 eV, 126% of their mean size (0.30 eV without RPBE)"}, "clean": {"rev-vdW-DF2": 0.01, "r²SCAN+rVV10": 0.03, "optB88-vdW": 0.01, "RPBE": -0.03}}, "top_above_the_free_molecule_eV": {"covered": {"rev-vdW-DF2": 0.0, "r²SCAN+rVV10": -0.34, "optB88-vdW": -0.07, "RPBE": 1.26, "range": "1.60 eV, 383% of their mean size (0.34 eV without RPBE)", "signs": "differ, but only by RPBE's"}, "clean": {"rev-vdW-DF2": -0.7, "r²SCAN+rVV10": -0.99, "optB88-vdW": -0.77, "RPBE": 0.63}}, "rise_of_the_top_from_the_clean_face_eV": {"rev-vdW-DF2": 0.69, "r²SCAN+rVV10": 0.65, "optB88-vdW": 0.7, "RPBE": 0.63, "range": "0.07 eV, 10% of their mean size (0.05 eV without RPBE)", "signs": "agree"}, "rates": {"about": "By transition-state theory, at kT/h over the highest in free energy of the top and the two sides, with no tunnelling, diffusion or count of equivalent paths. Where two fragments meet, a constant is per site, and is to be multiplied by both coverages. The adsorbate's atoms vibrate harmonically on a rigid slab, with imaginary modes and those under 50 cm⁻¹ raised to that, which understates the entropy of what is loosely bound. They leave out the layer's own vibrations and the entropy of its arrangements. The products apart have no energy here, so no rise to them is counted.", "°C": [200, 300, 400], "forward": {"rev-vdW-DF2_zero_point_change_to_the_top_eV": 0.01, "rev-vdW-DF2_prefactor_over_the_top_at_300_°C_per_s": "2.7e+11", "log10_rate_constant_per_s": {"rev-vdW-DF2": [6.2, 7.1, 7.7], "r²SCAN+rVV10": [8.5, 9.0, 9.4], "optB88-vdW": [5.3, 6.4, 7.1], "RPBE": [0.7, 2.6, 3.9], "range": [7.8, 6.4, 5.5], "range_without_RPBE": [3.2, 2.6, 2.3]}}, "from_the_gas": {"about": "Of an ideal gas that is trapped at every collision, and then either leaves or takes this step, on 15 sites a nm². It assumes a free way to where the path begins, which may be a ready hole in the layer, so the real chance may be orders of magnitude lower.", "collisions_per_site_and_s_at_10_Pa": [5900.0, 5400.0, 4900.0], "log10_chance_per_collision_if_the_way_in_is_free": {"rev-vdW-DF2": [-5.6, -5.4, -5.2], "r²SCAN+rVV10": [-2.0, -2.4, -2.7], "optB88-vdW": [-4.8, -4.8, -4.7], "RPBE": [-19.0, -16.5, -14.7], "range": [17.0, 14.1, 12.0], "range_without_RPBE": [3.6, 3.0, 2.5]}}}, "in_rev-vdW-DF2": {"apart": {"NbF5*": "it lies clear of the slab; Nb to a spectator's Cl"}, "along_the_path": {"before": {"eV_against_the_top_on_the_structures_mesh": -0.34, "parting_Nb1–F4_Å": 2.17, "bonded": "F to 1 Si; Nb to a spectator's Cl"}, "top": {"eV_against_the_top_on_the_structures_mesh": 0.0, "parting_Nb1–F4_Å": 2.75, "bonded": "F to 1 Si; Nb to a spectator's Cl"}, "after": {"eV_against_the_top_on_the_structures_mesh": -0.21, "parting_Nb1–F4_Å": 3.42, "bonded": "F to 1 Si; Nb to a spectator's Cl (×2)"}}, "at_the_top": {"bonds_to_the_slab_Å": {"F4–Si(s)": [1.66]}, "own_bonds_Å": {"Nb1–F2": 1.85, "Nb1–F3": 1.84, "Nb1–F5": 1.87, "Nb1–F6": 1.87}, "bader_charge_e": -0.4, "bader_charges_e": {"Nb1": 2.83, "F2": -0.58, "F3": -0.57, "F4": -0.86, "F5": -0.64, "F6": -0.58}, "work_function_eV": {"the_layer_alone": 5.31, "with_it": 5.37}, "wavenumbers_cm-1": "49i 33 40 109 121 131 152 191 200 206 233 258 303 541 619 661 689 698", "to_the_nearest_spectators_Å": ["Nb1–Cl(l) 2.45", "F5–Cl(l) 2.99", "F4–Cl(l) 3.02"], "structure_Å": "Nb1 0.00 0.00 3.24; F2 1.41 0.61 4.27; F3 -1.44 0.92 3.92; F4 -1.98 0.35 1.37; F5 -0.06 -1.19 1.80; F6 -0.27 -1.48 4.35; Si(s) -1.84 0.13 -0.27; Cl(l) 0.51 1.75 1.61; Cl(l) -0.32 -4.17 1.94; Cl(l) -4.97 0.48 0.94"}}, "notes": ["NbF5* is bound differently on the clean face (Nb to 2 Nb and 3 Si; F to 1 Si (×3); F to 1 Nb), so the two faces' values are of unlike states.", "The two faces' tops are bound in unlike ways, so their difference includes a change of path.", "Where a top lies below the reactants or the products, the barrier is only the rise to the higher of those.", "In RPBE the reactant lies above the free molecule at this structure, so barriers and rates from that state mean little there."], "doubts": ["The barrier to getting through the layer from the gas has no estimate here, and may be what limits this step.", "Some of these results are doubtful; see the notes after them."], "notes_on_the_results": {"doubts": ["NbF5*, with the layer, moves an atom of the slab by about 1.1 Å, so it doesn't simply lie on the face as that was cut.", "In NbF5* on the clean face one Nb–F bond is 2.40 Å, against another's 1.89, so that ligand has nearly left.", "The top, with the layer, moves an atom of the slab by about 0.9 Å, so it doesn't simply lie on the face as that was cut.", "The top is taken against the reactant's rearranged layer too."]}, "run_times": ["a search for a fragment's layers with the learned potential PET-MAD (107 atoms): 3,596 s on 16 vCPUs (AMD EPYC).", "anneals by molecular dynamics, and relaxations with a learned potential, and not DFT (99 atoms): 92 s on one shared H100.", "relaxations with a learned potential, and not DFT (99 atoms): 1 s on one shared H100.", "rev-vdW-DF2 relaxation of a slab in our DFT code, 5 runs (99 atoms): 76 to 151 s each on 16 vCPUs (AMD EPYC).", "rev-vdW-DF2 single point on a slab in our DFT code, with a search for lower electronic states, 6 runs (99 to 105 atoms): 33 to 578 s each on 16 vCPUs (AMD EPYC, Intel Xeon).", "a search for a fragment's poses with the learned potential PET-MAD (93 atoms): 901 s on 16 vCPUs (AMD EPYC).", "a search for a step's saddles with the learned potential PET-MAD, 2 runs (93 to 105 atoms): 708 to 2,496 s each on 16 vCPUs (AMD EPYC).", "a search for a fragment's poses among spectators with the learned potential PET-MAD (105 atoms): 1,321 s on 16 vCPUs (Intel Xeon).", "rev-vdW-DF2 search for a saddle and its ends in our DFT code, with the learned potential PET-MAD choosing the steps (105 atoms): 929 s on 16 vCPUs (AMD EPYC).", "r²SCAN+rVV10 single point on a slab in our DFT code, with a search for lower electronic states, 3 runs (99 to 105 atoms): 151 to 432 s each on 16 vCPUs (AMD EPYC, Intel Xeon).", "optB88-vdW single point on a slab in our DFT code, with a search for lower electronic states, 3 runs (99 to 105 atoms): 53 to 150 s each on 16 vCPUs (AMD EPYC, Intel Xeon).", "RPBE single point on a slab in our DFT code, with a search for lower electronic states, 3 runs (99 to 105 atoms): 34 to 134 s each on 16 vCPUs (AMD EPYC, Intel Xeon).", "rev-vdW-DF2 force constants of an adsorbate by finite differences in our DFT code (105 atoms): 787 s on 16 vCPUs (Intel Xeon)."]}